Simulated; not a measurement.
{"formula": "Sc4SiSb", "space_group": "P2_1/m", "property": "altermagnetism and spin splitting", "method": {"name": "r²SCAN", "program": "dft", "known_error": "Its classing of a given order agreed with a second analysis for all 137 antiferromagnets in our tests, so it is as sure as the calculated order and structure."}, "notes": ["These values belong to the calculated collinear order, which may well not be the real one, and another order would have others.", "The values leave out spin–orbit coupling.", "The remaining notes are on the crystal's structure and ground state.", "r²SCAN can give a metal moments that are too large, or that the real one lacks, and can choose the wrong order."], "caution": "The crystal's structure or ground state is in some doubt; see the notes after the results.", "structure": {"cell": {"a": 5.481, "b": 6.057, "c": 7.921, "beta": 97.63}, "sites": [["Sc", "2e", 0.1482, 0.25, 0.0462], ["Sc", "2e", 0.8283, 0.25, 0.6528], ["Sc", "4f", 0.3398, 0.5058, 0.7387], ["Si", "2e", 0.6537, 0.25, 0.963], ["Sb", "2e", 0.232, 0.25, 0.4144]], "relaxed_in": "r²SCAN", "starting_structure": "a calculated one from the Alexandria database"}, "values": {"is_altermagnet": false, "largest_spin_moment_within_a_sphere_μB": 0.39}, "ground_state": {"method": "r²SCAN", "program": "dft", "energy_above_hull_meV_per_atom": 90, "magnetic_order": "antiferromagnetic", "kind_of_order_is_decided_in_this_method": false}, "notes_on_the_results": {"notes": ["In the calculated order, spins are parallel out to 3.45 Å, and opposed in all of the Sc3–Sc3 pairs at 4.28 Å and in none at 4.38 Å. An element's sites are numbered as they come in the structure. The real crystal's pattern can be another.", "It isn't an altermagnet, since a translation takes one spin's atoms to the other's, which makes the two spins' bands the same at every k-point. None of the orders that were searched is one.", "The remaining notes are on the crystal's structure and ground state.", "The magnetic order is undecided, since the lowest states are too close to rank with confidence."]}}